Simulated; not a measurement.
{"formula": "YTiO3", "space_group": "Pnma", "property": "surface energy and band edges", "of": {"face": "(0 1 0)", "terminations": ["O, with Ti at 0.44 Å beneath it as cut", "YO, with O at 1.46 Å beneath it as cut"]}, "method": {"name": "r²SCAN on a slab, with HSE06 for the band edges that are marked so", "program": "dft", "known_error": "We haven't tested such a face's values against measurement."}, "notes": ["The slab was started in the crystal's magnetic order, and no other was tried at the face.", "The surface stress is rough: in our test on one face of a metal, it went from 0.8 to 1.9 N/m with the mesh and the thickness.", "The moments are sizes, for each element's outermost atoms, however deep those lie. Each is within a sphere whose radius is about 0.4 of its atom's shortest bond, so a change in that bond at the face changes the value by that alone.", "The cut breaks 19.8 Y–O (2.29 to 2.68 Å) and 6.6 Ti–O (2.02 Å) bonds per nm², for the two new faces together.", "The slab's two sides differ, so its energy and stress are their means, and any pair of numbers is in the order of the terminations.", "The slab's atoms weren't shaken in DFT, so any distortion that orders the orbitals at the face may have been missed. In our tests with a U on six faces whose ions have a choice of orbitals, shaking lowered two surface energies, by 12 and 23%.", "The slab is bare and stoichiometric. A learned potential (PET-OMat) chose its cut and starting positions, from which r²SCAN relaxed it, with its middle held. A reconstruction may have been missed.", "The remaining notes are on the crystal's structure and ground state.", "r²SCAN can choose the wrong magnetic order, or give one to a crystal that really has none."], "caution": "Some of these results are doubtful; see the notes after them.", "values": {"mean_surface_energy_J_per_m2": 1.6, "ionisation_energy_eV": null, "electron_affinity_eV": null, "mean_tensile_surface_stress_averaged_over_directions_N_per_m": 1.1, "outer_atoms_move_out_from_slab_middle_A": [{"O": -0.19}, {"Y": -0.15, "O": -0.03}], "moment_within_spheres_of_topmost_atoms_μB": [{"Ti": 0.48}, {"Ti": 0.64}], "their_moment_within_spheres_in_the_crystal_μB": [{"Ti": 0.65}, {"Ti": 0.65}]}, "structure": {"cell": {"a": 5.708, "b": 7.597, "c": 5.305}, "sites": [["Y", "4c", 0.0752, 0.25, 0.4761], ["Ti", "4a", 0, 0, 0], ["O", "4c", 0.4567, 0.25, 0.6227], ["O", "8d", 0.1925, 0.5573, 0.6904]], "relaxed_in": "r²SCAN", "starting_structure": "a measured one from the Crystallography Open Database", "slab": {"atoms": 60, "thickness_A": 22.8, "surface_cell": {"a": 5.31, "b": 5.71, "gamma": 90.0}}}, "ground_state": {"method": "r²SCAN", "program": "dft", "energy_above_hull_meV_per_atom": 22, "magnetic_order": "ferromagnetic"}, "notes_on_the_results": {"notes": ["Once relaxed, the slab seems to have an electric field inside, which tilts its levels from one face to the other. So its levels are unreliable, and aren't given as values.", "The slab has no gap. That may be because its faces have states of their own or charge passes between them, but also because its d or f electrons have filled other orbitals than in the crystal, so all its values are doubtful.", "In r²SCAN+U (U = 1.4 eV on Ti) the crystal has a gap of 1.20 eV. Here it's relaxed and cut without the U, since our slabs can't be started from the orbitals that it fills with one. The slab's d or f electrons may still have settled in other orbitals than the crystal's, which isn't checked directly.", "The remaining notes are on the crystal's structure and ground state.", "Learned potentials relaxed some other structures of this formula and put them higher, and DFT didn't calculate them, so one may still be lower.", "Without a U, the gap in r²SCAN of a compound with moments on an open d shell can be several times too narrow."]}, "run_times": {"this_property": ["The learned potential PET-OMat, first guess at the structure, which DFT may not use (20 atoms): 12 s on 4 vCPUs (AMD EPYC).", "The learned potential PET-OMat, screening and relaxations of candidate slabs, 4 runs: from 77 s (at most 96 atoms, 1 face) to 4.8 min (at most 96 atoms, 11 faces) on 16 vCPUs, summing to 12 min.", "r²SCAN relaxation in a fixed cell, 8 runs (spin-polarised, cell with vacuum): from 2.6 min (40 atoms, 15 k-points, 6 steps) to 31 min (60 atoms, 49 k-points, 7 steps) on 16 vCPUs, summing to 1.8 h.", "r²SCAN single point, 15 runs (spin-polarised): from 10 s (20 atoms, 150 k-points) to 27 min (60 atoms, 110 k-points, cell with vacuum) on 16 vCPUs, summing to 95 min.", "r²SCAN single point with band energies, 2 runs (60 atoms, bands at 22 k-points, spin-polarised, cell with vacuum): 8.7 min (20 k-points) and 11 min (24 k-points) on 16 vCPUs (Intel Xeon).", "r²SCAN single point with band energies, 2 runs (20 atoms, bands at 1 k-point, spin-polarised): 22 s (36 k-points) and 84 s (96 k-points) on 4 vCPUs (Intel Xeon).", "HSE06 single point with band energies (20 atoms, 36 k-points, bands at 4 k-points, spin-polarised): 4.3 min on 16 vCPUs (Intel Xeon).", "HSE06 single point, 3 runs (40 atoms, spin-polarised, cell with vacuum): from 47 min (9 k-points) to 7.0 h (16 k-points) on 16 vCPUs, summing to 9.1 h.", "Together these used 210 vCPU-hours.", "These runs were for 3 cuts of its faces together."]}}